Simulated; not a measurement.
{"formula": "Mg4Ag5Sn", "space_group": "P4/mmm", "property": "Bader charges", "method": {"name": "r²SCAN, with Bader's analysis of the density", "program": "our DFT code", "known_error": "In our tests on over 100 crystals, our DFT code's and VASP's mean charges of an element differed by 0.01 e in the median, and by about 0.3 e at most, in perchlorates, where our DFT code's match a calculation with all the electrons."}, "notes": ["Sites are numbered by element in the order of the structure's list, and are given only where an element's atoms differ by 0.05 e or more.", "A Bader charge is not an oxidation state: in a salt it's usually smaller, and in an alloy it also counts how the atoms share the space.", "Our own script averages the atoms' charges, and gives any maximum of the density on a bond between two like atoms of a non-metal or metalloid to those atoms.", "Electrons between the atoms, as in an electride, count as an atom's unless the density has a maximum there.", "The values leave out spin–orbit coupling."], "values": {"mean_charges_e": {"Mg": 1.56, "Ag": -1.25, "Sn": 0.04}, "charges_of_unlike_sites_e": {"Ag1": -1.56, "Ag2": -1.54, "Ag3": -0.81}, "mean_basin_volumes_Å3": {"Mg": 6.3, "Ag": 27.7, "Sn": 23.5}}, "structure": {"cell": {"a": 3.373, "c": 16.438}, "sites": [["Mg", "2g", 0, 0, 0.0971], ["Mg", "2g", 0, 0, 0.2912], ["Ag", "1c", 0.5, 0.5, 0], ["Ag", "2h", 0.5, 0.5, 0.1969], ["Ag", "2h", 0.5, 0.5, 0.386], ["Sn", "1b", 0, 0, 0.5]], "relaxed_in": "r²SCAN", "starting_structure": "a calculated one from the Alexandria database"}, "ground_state": {"method": "r²SCAN", "program": "our DFT code", "energy_above_hull_meV_per_atom": 38, "magnetic_order": "none"}, "run_times": {"this_property": ["Our DFT code, r²SCAN single point with Bader charges (10 atoms, 484 k-points): 20 s on 4 vCPUs (AMD EPYC)."]}}